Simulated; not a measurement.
{"formula": "La2In", "space_group": "P-6m2", "property": "electron–phonon coupling and superconductivity", "method": {"name": "An attempt at harmonic phonons and their coupling to the electrons by linear response in r²SCAN, without spin–orbit coupling", "program": "dft", "known_error": "In our tests, several metals that have been made had an imaginary phonon in PBEsol, and of the 48 that didn't, three had one in r²SCAN."}, "notes": ["The run wasn't on the structure given, but on the one to which it relaxes again in r²SCAN without moments."], "caution": "The crystal's structure or ground state is in some doubt; see the notes after the results.", "structure": {"cell": {"a": 5.706, "c": 7.082}, "sites": [["La", "1a", 0, 0, 0], ["La", "1d", "1/3", "2/3", 0.5], ["La", "2i", "2/3", "1/3", 0.2278], ["In", "1b", 0, 0, 0.5], ["In", "1c", "1/3", "2/3", 0]], "relaxed_in": "r²SCAN", "starting_structure": "a calculated one from the Materials Project"}, "values": {"electron_phonon_coupling_lambda": null, "superconducting_temperature_K": null}, "ground_state": {"method": "r²SCAN", "program": "dft", "energy_above_hull_meV_per_atom": 7, "magnetic_order": "antiferromagnetic"}, "notes_on_the_results": {"notes": ["No value is given. The ground state has moments, which a run in PBEsol didn't keep, and this calculation is of the crystal without them.", "In r²SCAN it has an imaginary harmonic phonon, of 6.1i meV at q = (0.5, 0, 0) in the reciprocal axes of the cell that it relaxes to, in another space group. The crystal may distort, or be held by its atoms' own motion, or the functional may be wrong. In that phonon, La has 98% of the atoms' mean square displacement. Of the mean square motion between La and its nearest neighbours (In and La), 31% is along the bonds and the rest across them.", "The remaining notes are on the crystal's structure and ground state.", "The crystal's relaxation began in space group P6_3/mmc with 6 atoms in the primitive cell, and didn't keep that symmetry.", "DFT often gives a metal weak moments that the real one lacks, so this one's may not be real."]}, "run_times": {"this_property": ["r²SCAN single point (6 atoms, 4×4×4 k-mesh): 8 s on 4 vCPUs (AMD EPYC).", "r²SCAN relaxation (6 atoms, 294 k-points, 6 steps): 24 s on 4 vCPUs (AMD EPYC).", "r²SCAN relaxation (6 atoms, 567 k-points, 2 steps): 6 s on 16 vCPUs (AMD EPYC).", "r²SCAN DFPT electron–phonon coupling with its ground state, Boltzmann resistivity and Eliashberg equations, stopped early after an imaginary phonon (6 atoms, 6×6×6 k-mesh, 2×2×2 q-mesh): 89 s on 16 vCPUs (AMD EPYC).", "Together these used 27 vCPU-minutes."]}}